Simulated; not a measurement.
{"formula": "BaHI", "space_group": "P4/nmm", "property": "pair of antisites", "of": {"defect": "H and I on each other's sites", "ends_as": "another defect, in which an exchanged atom lies far from the site that it was given", "charge": 0}, "method": {"name": "r²SCAN+rVV10 supercell, relaxed in a fixed cell", "program": "dft", "known_error": "It wasn't checked against measurement; in our tests larger cells changed it by up to 0.52 eV, and may change it by more where the two atoms aren't neighbours or leave their sites."}, "notes": ["Two nearby atoms of unlike elements, from among H and I, were exchanged in a supercell of 60 atoms that repeats every 13.0 Å, and all atoms were relaxed in the fixed cell.", "Only the neutral defect was calculated, though in a crystal with a gap a charged one may cost less.", "The values leave out spin–orbit coupling.", "The remaining notes are on the crystal's structure and ground state.", "The gap in r²SCAN+rVV10 is typically 20 to 30% too narrow, by our tests."], "values": {"energy_to_exchange_two_nearby_atoms_eV": 3.09}, "structure": {"origin_choice": 2, "cell": {"a": 4.713, "c": 7.689}, "sites": [["Ba", "2c", 0.25, 0.25, 0.1731], ["H", "2a", 0.75, 0.25, 0], ["I", "2c", 0.25, 0.25, 0.6591]], "relaxed_in": "r²SCAN+rVV10", "starting_structure": "a measured one from the Crystallography Open Database"}, "ground_state": {"method": "r²SCAN+rVV10", "program": "dft", "energy_above_hull_meV_per_atom": 0, "magnetic_order": "none"}, "notes_on_the_results": {"notes": ["The pair is H–I (3.52 Å), whose exchange takes 3.09 eV.", "The exchanged H ends 1.5 Å from the site that it was given, so the energy is that of what the swap turns into, and not of a plain pair of antisites. The distances that shorten by 0.4 Å or more, to under 3.6 Å, are 2 Ba–H from 3.57 to 2.63 Å, 1 Ba–H from 3.95 to 2.90 Å, 1 H–H from 3.52 to 2.41 Å and 2 H–H from 3.52 to 3.03 Å. One H atom moves by 1.5 Å.", "The crystal's gap in r²SCAN+rVV10 is 3.05 eV, and the swap leaves no level deep in it, and no free electrons or holes. Its filled levels lie up to about 0.3 eV above the valence band.", "One I lies 7.3 Å away, about as far as the supercell reaches, yet its bond to one H, which is 4.7 Å from the defect, goes from 3.52 to 3.40 Å. So the distortion may be that of the defect and its copies together, and a lone one's may differ. A learned potential (PET-OMat) gave DFT its first guess, and found no other low minimum by pushing the atoms around this pair, leaving aside any in which it goes back. The relaxation kept any symmetry that the pair has, which may be all that stops its atoms from going back."]}, "run_times": {"this_property": ["The learned potential PET-OMat, relaxations of a supercell with an antisite pair (60 atoms, 1 defect position): 62 s on 16 vCPUs (AMD EPYC).", "r²SCAN+rVV10 relaxation in a fixed cell, 2 runs (60 atoms, 4 k-points, 5 steps): 20 to 29 s each on 16 vCPUs (AMD EPYC).", "r²SCAN+rVV10 single point, 3 runs (60 atoms): from 22 s (2×2×2 k-mesh) to 30 s (4 k-points, spin-polarised) on 16 vCPUs (AMD EPYC), summing to 76 s.", "r²SCAN+rVV10 single point, 2 runs (6 atoms): 4 s (40 k-points) and 6 s (80 k-points) on 4 vCPUs (AMD EPYC).", "Together these used 51 vCPU-minutes.", "Its runs, timed or not, include those on the perfect crystal."]}}